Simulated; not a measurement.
{"formula": "Ba3V4O13", "space_group": "C2/c", "property": "relaxed structure and ground state", "method": {"name": "r²SCAN+D3", "program": "dft", "in_general": "The crystal is relaxed with density functional theory in a plane-wave PAW code, using r²SCAN+D3, with spin. That is r²SCAN, a meta-GGA functional, with the D3(BJ) correction for dispersion forces. DFT starts from a learned potential's guess (PET-MAD or PET-OMat) where that lies near the starting structure, and from the starting structure too where the guess goes far. A few collinear magnetic orders are tried wherever a moment survives, and the relaxation keeps the starting symmetry unless such an order lowers it. All this is at 0 K, for perfectly ordered crystals, without zero-point energy, spin–orbit coupling or a Hubbard U. D3 adds an attraction between pairs of atoms, whose strength goes by their elements and their numbers of neighbours. It is used with Becke–Johnson damping and without its three-body term. D4 has one, but its pair terms differ too, since they depend on charges and have other fitted numbers. In the binding between layers, chains or molecules, that difference outweighed the triples in about half of 38 crystals that we compared. For some elements the pairs' strength can change abruptly with the number of neighbours, which put steps of up to 75 meV per atom in the energies of their measured crystals as we scaled the cells. Such steps turned up with Cr, Mn, Fe, Co, Ni, Ge, Mo, Tc, Ru, Pd, In, Sn, W, Re, Tl and Pb, though seldom with some of them."}, "structure": {"cell": {"a": 15.958, "b": 8.842, "c": 10.167, "beta": 112.48}, "sites": [["Ba", "4e", 0, 0.1027, 0.25], ["Ba", "8f", 0.204, 0.1684, 0.6923], ["V", "8f", 0.0913, 0.1919, 0.0006], ["V", "8f", 0.112, 0.4794, 0.3676], ["O", "4e", 0, 0.4278, 0.25], ["O", "8f", 0.0199, 0.1598, 0.5469], ["O", "8f", 0.1148, 0.3922, 0.001], ["O", "8f", 0.1308, 0.0935, 0.8948], ["O", "8f", 0.1443, 0.1357, 0.1707], ["O", "8f", 0.1624, 0.3189, 0.4368], ["O", "8f", 0.1674, 0.4477, 0.7756]], "relaxed_in": "r²SCAN+D3", "starting_structure": "a measured one from the Crystallography Open Database", "before_relaxation": {"space_group": "C2/c", "cell": {"a": 16.1, "b": 8.947, "c": 10.173, "beta": 114.39}, "sites": [["Ba", "4e", 0, 0.1186, 0.25], ["Ba", "8f", 0.2056, 0.1639, 0.6982], ["V", "8f", 0.092, 0.1864, 0.0027], ["V", "8f", 0.1147, 0.4885, 0.3688], ["O", "4e", 0, 0.437, 0.25], ["O", "8f", 0.0202, 0.1669, 0.5463], ["O", "8f", 0.1273, 0.3801, 0.0062], ["O", "8f", 0.1277, 0.0811, 0.9004], ["O", "8f", 0.1455, 0.1336, 0.1771], ["O", "8f", 0.1645, 0.3283, 0.4408], ["O", "8f", 0.1674, 0.4442, 0.7731]]}}, "values": {"volume_Å3_per_atom": 16.57, "density_g_per_cm3": 4.13, "formation_energy_eV_per_atom": -2.953, "band_gap_eV": 3.39, "least_direct_gap_eV": 3.44, "magnetic_order": "none"}, "measured": ["Measured at an unlisted temperature: a = 16.100 Å, b = 8.947 Å, c = 10.173 Å and β = 114.39° (Gatehouse et al., Journal of Solid State Chemistry 71, 390, 1987; COD 1529972). The relaxed volume is 0.7% smaller. In the measured cell, the relaxed fractional coordinates put every atom within 0.22 Å of its measured place."], "notes_on_the_results": {"notes": ["Relaxed Ba₃V₄O₁₃: space group C2/c, 40 atoms in the primitive cell, 16.57 Å³ per atom, 4.13 g/cm³", "Neighbours: Ba1 has 11 O at 2.68 to 3.20 Å. Ba2 has 9 O (8 at 2.74 to 2.90 and 1 at 3.39 Å) [1 more O at 3.63 Å]. V1 and V2 have 4 O at 1.64 to 1.81 Å [VO₄ tetrahedron, angles 105 to 114°]. O1 has 2 V at 1.79 Å (150° apart) and 1 Ba at 2.88 Å. O2, O5 and O6 have 1 V at 1.65 to 1.68 Å and 3 Ba at 2.73 to 3.20 Å. O3 has 2 V at 1.76 and 1.81 Å (133° apart) and 1 Ba at 3.39 Å. O4 and O7 have 1 V at 1.64 to 1.68 Å and 2 Ba at 2.68 to 2.81 Å. The shortest V–V distance is 3.28 Å and Ba–V 3.46 Å.", "DFT ends in this structure both from the starting structure and from a learned potential's guess.", "Formation energy: −2.953 eV per atom, from bcc Ba (space group Im-3m), bcc V (space group Im-3m) and O₂ molecules.", "Magnetism: no moments survive from a start with parallel spins.", "Band gap (r²SCAN+D3): 3.39 eV, indirect, from the zone-boundary point k = (0, 0, 0.5) to the zone-boundary point k = (1, 0, 0). The least direct gap is 3.44 eV, at the zone-boundary point k = (0.5, 0.5, −0.5). Here k is in the reciprocal axes of the conventional cell."]}, "run_times": {"this_calculation": ["The learned potential PET-OMat, first guess at the structure, which DFT may not use (40 atoms): 14 s on 4 vCPUs (AMD EPYC).", "r²SCAN+D3 single point, 3 runs (40 atoms): from 9 s (16 k-points, spin-polarised) to 18 s (60 k-points) on 16 vCPUs, summing to 40 s.", "r²SCAN+D3 relaxation, 2 runs (40 atoms): 16 s (12 k-points, 6 steps) and 18 s (18 k-points, 8 steps) on 16 vCPUs.", "r²SCAN+D3 single point with band energies, 2 runs (40 atoms, 18 k-points): 17 s (bands at 46 k-points) and 25 s (bands at 33 k-points) on 16 vCPUs (AMD EPYC).", "s-dftd3, D3 dispersion energies at several volumes (40 atoms): 1 s on 4 vCPUs (AMD EPYC).", "Together these used 32 vCPU-minutes."]}}